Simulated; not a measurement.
{"formula": "Nb2CAs", "space_group": "P6_3/mmc", "property": "the elastic constants, and the bulk, shear and Young's moduli", "method": {"name": "small strains, starting from the crystal as relaxed in PBEsol", "program": "our DFT code", "run_in": "PBEsol", "as_run": ["Our DFT code strained the relaxed crystal, in PBEsol."], "in_general": "The cell is strained slightly along each independent direction, its atoms are relaxed, and the elastic constants are read from the stresses, in the ground state's own method and magnetic order. The moduli are Hill's means for a dense polycrystal at 0 K. They say how a perfect crystal gives at first, and nothing of when it yields or breaks. Our DFT code, VASP or ABINIT gives the forces and stresses, and our own scripts fit the constants to them. Outside our DFT code they also relax the atoms, and they correct VASP's stress for its cutoff."}, "notes": ["Our DFT code strained the relaxed crystal, in PBEsol."], "values": {"bulk_modulus_in_GPa": 223, "shear_modulus_in_GPa": 128, "Young's_modulus_in_GPa": 323}, "structure": {"cell": {"a": 3.298, "c": 11.911}, "sites": [["Nb", "4f", "1/3", "2/3", 0.5944], ["C", "2a", 0, 0, 0], ["As", "2c", "1/3", "2/3", 0.25]], "relaxed_in": "PBEsol", "starting_structure": "a calculated one from the Materials Project"}, "notes_on_the_results": {"notes": ["Elastic constants in GPa (atoms relaxed under strains of about 2%, x along a and y in the plane of a and b): C₁₁ = 354, C₁₂ = 117, C₁₃ = 180, C₃₃ = 355, C₄₄ = 181.", "A polycrystal, by Hill's mean: bulk modulus 223 GPa, shear modulus 128 GPa, Young's modulus 323 GPa, Poisson's ratio 0.26."]}, "run_times": {"this_calculation": ["Our DFT code, PBEsol relaxation in a fixed cell for the elastic constants, 4 runs (8 atoms, 2,646 k-points): from 10 s (3 steps) to 80 s (5 steps) on 16 vCPUs, summing to 2.8 min."]}}